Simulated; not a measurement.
{"formula": "Ba5Nb4O15", "space_group": "P-3m1", "property": "relaxed structure and ground state", "method": {"name": "vdW-DF-cx", "program": "VASP 6.6.1", "in_general": "The crystal is relaxed with density functional theory in VASP, a plane-wave PAW code, using vdW-DF-cx, a nonlocal van der Waals functional, with spin. DFT starts from a learned potential's guess (PET-MAD or PET-OMat) where that lies near the starting structure, and from the starting structure too where the guess goes far. A few collinear magnetic orders are tried wherever a moment survives, and the relaxation keeps the starting symmetry unless such an order lowers it. All this is at 0 K, for perfectly ordered crystals, without zero-point energy, spin–orbit coupling or a Hubbard U. VASP gives the energies, forces and stresses, and our own optimiser moves the atoms and the cell, with the stress corrected for the finite cutoff."}, "values": {"volume_Å3_per_atom": 14.14, "density_g_per_cm3": 6.35, "formation_energy_eV_per_atom": -3.102, "band_gap_eV": 2.73, "least_direct_gap_eV": 2.77, "magnetic_order": "none"}, "structure": {"cell": {"a": 5.78, "c": 11.729}, "sites": [["Ba", "1a", 0, 0, 0], ["Ba", "2d", "1/3", "2/3", 0.2094], ["Ba", "2d", "1/3", "2/3", 0.5721], ["Nb", "2c", 0, 0, 0.3181], ["Nb", "2d", "1/3", "2/3", 0.8946], ["O", "3e", 0.5, 0, 0], ["O", "6i", 0.165, 0.835, 0.3888], ["O", "6i", 0.1685, 0.8315, 0.8071]], "relaxed_in": "vdW-DF-cx", "starting_structure": "a measured one from the Crystallography Open Database", "before_relaxation": {"space_group": "P-3m1", "cell": {"a": 5.795, "c": 11.788}, "sites": [["Ba", "1a", 0, 0, 0], ["Ba", "2d", "1/3", "2/3", 0.2086], ["Ba", "2d", "1/3", "2/3", 0.5728], ["Nb", "2c", 0, 0, 0.3187], ["Nb", "2d", "1/3", "2/3", 0.8959], ["O", "3e", 0.5, 0, 0], ["O", "6i", 0.163, 0.837, 0.3858], ["O", "6i", 0.1707, 0.8293, 0.8065]]}}, "measured": ["Measured at 298 K: a = 5.795 Å and c = 11.788 Å (Hojamberdiev et al., Dalton Transactions, 2016; COD 7039788). The relaxed volume is 1.0% smaller. In the measured cell, the relaxed fractional coordinates put every atom within 0.05 Å of its measured place."], "notes_on_the_results": {"notes": ["Relaxed Ba₅Nb₄O₁₅: space group P-3m1, 24 atoms in the primitive cell, 14.14 Å³ per atom, 6.35 g/cm³", "Neighbours: Ba1 and Ba2 have 12 O at 2.69 to 2.97 Å [BaO₁₂ cuboctahedron]. Ba3 has 12 O (3 at 2.73, 6 at 2.93 and 3 at 3.21 Å) [BaO₁₂ anticuboctahedron]. Nb1 has 6 O (3 at 1.85 and 3 at 2.24 Å) [NbO₆ octahedron, uneven bonds, angles 82 to 101°]. Nb2 has 6 O (3 at 1.94 and 3 at 2.08 Å) [NbO₆ octahedron, angles 88 to 95°]. O1 has 2 Nb at 2.08 Å (180° apart) and 4 Ba (2 at 2.89 and 2 at 2.97 Å). O2 has 1 Nb at 1.85 Å and 4 Ba (1 at 2.69, 1 at 2.73 and 2 at 2.93 Å). O3 has 2 Nb at 1.94 and 2.24 Å (171° apart) and 4 Ba (1 at 2.82, 2 at 2.90 and 1 at 3.21 Å). The shortest Ba–Nb distance is 3.55 Å and Ba–Ba 3.74 Å.", "Formation energy: −3.102 eV per atom, from bcc Ba (space group Im-3m), bcc Nb (space group Im-3m) and O₂ molecules.", "Magnetism: no moments survive from a start with parallel spins.", "Band gap (vdW-DF-cx): 2.73 eV, indirect, from A to Γ. At their nearest, the two edges' k-points lie 0.27 Å⁻¹ apart. The least direct gap is 2.77 eV, at A."]}, "run_times": {"this_calculation": ["VASP, vdW-DF-cx single point, 2 runs (24 atoms): 2.1 min (75 k-points) and 7.7 min (36 k-points, spin-polarised, light settings) on 32 vCPUs.", "The learned potential PET-OMat, finite-difference Hessian to precondition DFT's relaxation (24 atoms): 5 s on 4 vCPUs (AMD EPYC).", "VASP, vdW-DF-cx relaxation (24 atoms, 36 k-points, 4 steps): 6.3 min on 32 vCPUs (AMD EPYC).", "VASP, vdW-DF-cx single point with band energies (24 atoms, 36 k-points, bands at 56 k-points): 7.3 min on 32 vCPUs (AMD EPYC).", "Together these used 12 vCPU-hours."]}}